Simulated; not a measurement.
{"material": "Im-3m Nb(110) on Fm-3m CoSi₂(111)", "family": "joints between two conductors", "design": {"substrate": "CoSi2", "film": "Nb", "fit": 1}, "method": "One abrupt interface between two stoichiometric slabs in vacuum, at 0 K, with the film strained to the substrate. Indices are on the axes of each space group's standard setting. Each crystal was relaxed beforehand in r²SCAN+rVV10 in VASP. The learned potential PET-MAD ranked its faces and endings, and with D3 chose the arrangement, and but for magnetic metals and some other magnets set the film's thinning and inner displacements and each slab's far face, which DFT holds as they are. r²SCAN+rVV10 in our DFT code (PAW, 480 eV, dipole correction) relaxed up to 6 Å on each side of the interface, and the same atoms of each slab alone, for up to three pairs of endings. The values are those of the pair with the highest work of separation less the cost of its two cuts, which is the potential's less what the bare slabs gain in DFT.", "check_against_measurements": {"summary": "The works were compared with published values for 30 pairs. The 6 pairs of solid elements, whose values rest on estimated surface energies, were 0.27 J/m² off (root mean square), but the 24 of a metal on a carbide, nitride or boride, mostly measured as liquid drops and then raised by 28% (the median by which the solid metals' calculated surface energies exceed their liquids' measured surface tensions), were 1.3 J/m² too high on average, and their differences hardly beat predicting none (1.15 against 1.26 J/m²). The work functions of 41 faces, nearly all of elements, were 0.31 eV off, and 0.11 eV too low on average. Works between other compounds, and the distance, are unchecked. About a fifth of the library was added after this comparison: most of its magnets, ordered alloys and semimetals, every crystal of over 24 atoms, and those with Pr, Nd or a noble gas.", "properties": {"work of separation": {"bar": "missed, with an error in a change of 1.18 J/m², against a bar of 0.45 and 1.44 for predicting no change", "least_change_taken_as_resolved": "1.45 J/m²"}, "contact potential": {"bar": "missed, with an error in a change of 0.41 eV, against a bar of 0.30 and 0.82 for predicting no change", "least_change_taken_as_resolved": "0.45 eV"}}}, "warnings": ["Nothing tests how far the two crystals would react in time, or whether this interface could be grown. Other faces, endings or oxygen contents can give very different values."], "substrate": {"formula": "CoSi2", "space_group": "Fm-3m", "lattice_lengths_A": [5.308, 5.308, 5.308], "face": "(111)", "cells_in_the_ending": 1, "outer_planes_before_relaxing": "Si, Co at 0.8 Å, Si at 1.5 Å", "on_the_relaxed_bare_face": "each element's outermost atom lies at a depth of 0.0 Å for Si and 0.6 Å for Co", "bare_work_function_eV": 5.23}, "film": {"formula": "Nb", "space_group": "Im-3m", "lattice_lengths_A": [3.294, 3.294, 3.294], "face": "(110)", "cells_in_the_ending": 1, "outer_planes_before_relaxing": "Nb, Nb at 2.3 Å", "note": "The lattice lengths are the unstrained crystal's, and the bare levels the strained film's.", "bare_work_function_eV": 4.69}, "fit": "8 cells of Nb(110) on 5 of CoSi₂(111), with [001] along [1-21], in 61.0 Å² and 100 atoms; the film is strained by +0.7% and −1.3% in the plane and +0.4% along its normal", "values": {"work_of_separation_J_per_m2": 4.13, "shortest_distance_across_A": 2.46, "contact_potential_eV": -0.53}, "standard_errors": {}, "definitions": {"work_of_separation_J_per_m2": "The energy to part the interface into two relaxed slabs, with the film still strained.", "shortest_distance_across_A": "The shortest distance between an atom of the substrate and one of the film.", "contact_potential_eV": "The film's work function less the substrate's, on the bare faces that join."}, "search": ["the learned potential PET-MAD, with D3's dispersion, relaxed 32 placings, and has a work of separation of 4.10 J/m² for this one", "CoSi₂ ends, before relaxing and in one cell of its face, in Si, Co at 0.8 Å, Si at 1.5 Å"], "other_endings": [], "bonding": "shortest distance across 2.46 Å (Nb–Si, the film's atom first); contacts within 1.17 times their covalent radii and 0.7 Å of both atoms' shortest: Nb–Si 23.0 per nm² at 2.46–3.00 Å, Nb–Co 11.5 per nm² at 2.80–3.11 Å", "structure": {"cell_A": [[0.0, 6.501, 0.0], [-9.383, -3.25, 0.0], [0.0, 0.0, 35.84]], "symbols": "Si Co Si Si Co Si Si Co Si Si Co Si Si Co Si Si Co Si Si Co Si Si Co Si Si Co Si Si Co Si Si Co Si Si Co Si Si Co Si Si Co Si Si Co Si Si Co Si Si Co Si Si Co Si Si Co Si Si Co Si Nb Nb Nb Nb Nb Nb Nb Nb Nb Nb Nb Nb Nb Nb Nb Nb Nb Nb Nb Nb Nb Nb Nb Nb Nb Nb Nb Nb Nb Nb Nb Nb Nb Nb Nb Nb Nb Nb Nb Nb", "substrate_atoms": 60, "positions_from_the_learned_potential_A": [[-7.51, 2.17, 7.05], [-7.51, -0.0, 7.67], [-5.63, 1.08, 8.44], [-7.51, 0.0, 9.97], [-5.64, 1.08, 10.74], [-7.51, 2.17, 11.51], [-5.61, 1.09, 13.03], [-7.51, 2.21, 13.81], [-7.51, 0.0, 14.29], [-7.51, 2.23, 16.06], [-7.51, -0.09, 16.45], [-5.86, 0.95, 17.4], [-3.76, 2.17, 7.05], [-3.76, -0.0, 7.67], [-1.88, 1.08, 8.44], [-3.76, 0.0, 9.97], [-1.88, 1.08, 10.74], [-3.76, 2.17, 11.51], [-1.91, 1.07, 13.03], [-3.76, 2.17, 13.85], [-3.76, 0.0, 14.59], [-3.76, 2.19, 16.1], [-3.84, 0.03, 16.94], [-1.98, 1.12, 17.5], [-5.64, -1.08, 7.05], [-5.63, 3.25, 7.67], [-3.76, 4.33, 8.44], [-5.63, 3.25, 9.97], [-3.76, 4.33, 10.74], [-5.63, -1.08, 11.51], [-3.73, 4.32, 13.03], [-5.6, -1.12, 13.79], [-5.62, 3.24, 14.6], [-5.56, -1.18, 16.04], [-5.62, 3.21, 17.05], [-3.65, 4.37, 17.5], [-0.01, 2.17, 7.05], [-0.0, 6.5, 7.67], [-7.51, -2.17, 8.44], [-0.0, 0.0, 9.97], [-7.51, -2.17, 10.74], [-0.0, 2.17, 11.51], [-7.51, -2.17, 13.01], [-0.04, 2.13, 13.79], [-0.01, 6.49, 14.6], [-0.07, 2.07, 16.04], [-0.02, 6.46, 17.06], [-7.51, -2.01, 17.5], [-1.88, 5.42, 7.05], [-1.88, 3.25, 7.67], [-0.0, 4.33, 8.44], [-1.88, 3.25, 9.97], [-0.01, 4.33, 10.74], [-1.88, 5.42, 11.51], [-0.02, 4.34, 13.03], [-1.88, 5.42, 13.85], [-1.87, 3.25, 14.59], [-1.87, 5.44, 16.1], [-1.8, 3.28, 16.94], [-9.16, 0.95, 17.4], [-2.82, -0.24, 28.79], [-2.82, 4.64, 26.56], [-2.82, -0.24, 24.21], [-2.84, 4.64, 21.88], [-2.86, -0.25, 19.55], [-0.47, 4.63, 28.79], [-0.47, 3.01, 26.56], [-0.47, 4.64, 24.21], [-0.46, 3.0, 21.88], [-0.57, 4.7, 19.66], [-5.16, 4.63, 28.79], [-5.16, 3.01, 26.56], [-5.16, 4.64, 24.21], [-5.18, 3.06, 21.89], [-5.28, -1.8, 19.45], [-2.82, 3.01, 28.79], [-2.82, 1.38, 26.56], [-2.82, 3.01, 24.21], [-2.8, 1.39, 21.88], [-2.78, 3.0, 19.55], [-0.47, 1.38, 28.79], [-0.47, 6.26, 26.56], [-0.47, 1.39, 24.21], [-0.46, 6.3, 21.89], [-0.36, 1.44, 19.45], [-7.51, 3.01, 28.79], [-7.51, 1.38, 26.56], [-7.51, 3.01, 24.21], [-7.51, 1.41, 21.88], [-7.51, 2.95, 19.48], [-5.16, 1.38, 28.79], [-5.16, -0.24, 26.56], [-5.16, 1.39, 24.21], [-5.18, -0.25, 21.88], [-5.06, 1.46, 19.66], [-7.51, -0.24, 28.79], [-7.51, -1.87, 26.56], [-7.51, -0.24, 24.21], [-7.51, -1.85, 21.81], [-7.51, -0.12, 19.45]], "relaxed_positions_A": [[-7.51, 2.17, 7.05], [-7.51, -0.0, 7.67], [-5.63, 1.08, 8.44], [-7.51, 0.0, 9.97], [-5.64, 1.08, 10.74], [-7.51, 2.17, 11.51], [-5.61, 1.09, 13.04], [-7.51, 2.2, 13.8], [-7.51, 0.0, 14.36], [-7.5, 2.21, 16.06], [-7.5, -0.08, 16.54], [-5.84, 0.97, 17.42], [-3.76, 2.17, 7.05], [-3.76, -0.0, 7.67], [-1.88, 1.08, 8.44], [-3.76, 0.0, 9.97], [-1.88, 1.08, 10.74], [-3.76, 2.17, 11.51], [-1.9, 1.08, 13.04], [-3.75, 2.18, 13.85], [-3.76, 0.01, 14.6], [-3.75, 2.19, 16.11], [-3.82, 0.03, 16.97], [-1.96, 1.12, 17.53], [-5.64, -1.08, 7.05], [-5.63, 3.25, 7.67], [-3.76, 4.33, 8.44], [-5.63, 3.25, 9.97], [-3.76, 4.33, 10.74], [-5.63, -1.08, 11.51], [-3.73, 4.32, 13.04], [-5.6, -1.11, 13.79], [-5.62, 3.24, 14.61], [-5.58, -1.16, 16.05], [-5.61, 3.22, 17.07], [-3.66, 4.37, 17.53], [-0.01, 2.17, 7.05], [-0.0, 6.5, 7.67], [-7.51, -2.17, 8.44], [-0.0, 0.0, 9.97], [-7.51, -2.17, 10.74], [-0.0, 2.17, 11.51], [-7.5, -2.16, 13.02], [-0.03, 2.14, 13.79], [-0.0, 6.49, 14.61], [-0.04, 2.09, 16.05], [-0.02, 6.47, 17.07], [-7.5, -2.02, 17.55], [-1.88, 5.42, 7.05], [-1.88, 3.25, 7.67], [-0.0, 4.33, 8.44], [-1.88, 3.25, 9.97], [-0.01, 4.33, 10.74], [-1.88, 5.42, 11.51], [-0.02, 4.34, 13.04], [-1.88, 5.43, 13.84], [-1.87, 3.26, 14.6], [-1.87, 5.44, 16.11], [-1.8, 3.28, 16.96], [-9.16, 0.98, 17.42], [-2.81, -0.26, 28.82], [-2.81, 4.62, 26.58], [-2.81, -0.25, 24.23], [-2.81, 4.62, 21.94], [-2.83, -0.28, 19.56], [-0.46, 4.62, 28.82], [-0.46, 3.0, 26.58], [-0.46, 4.62, 24.23], [-0.46, 3.0, 21.94], [-0.58, 4.67, 19.7], [-5.16, 4.62, 28.82], [-5.16, 3.0, 26.58], [-5.16, 4.62, 24.23], [-5.17, 3.03, 21.95], [-5.25, -1.84, 19.52], [-2.81, 2.99, 28.82], [-2.81, 1.37, 26.58], [-2.81, 3.0, 24.23], [-2.8, 1.37, 21.94], [-2.78, 2.97, 19.57], [-0.46, 1.37, 28.82], [-0.46, 6.25, 26.58], [-0.46, 1.37, 24.23], [-0.45, 6.28, 21.95], [-0.37, 1.42, 19.52], [-7.5, 2.99, 28.82], [-7.5, 1.37, 26.58], [-7.5, 3.0, 24.23], [-7.5, 1.39, 21.92], [-7.5, 2.94, 19.52], [-5.16, 1.37, 28.82], [-5.16, -0.26, 26.58], [-5.16, 1.37, 24.23], [-5.16, -0.25, 21.93], [-5.04, 1.42, 19.7], [-7.5, -0.26, 28.82], [-7.5, -1.88, 26.58], [-7.5, -0.25, 24.23], [-7.5, -1.86, 21.89], [-7.5, -0.12, 19.48]], "largest_force_eV_per_A": 0.033}, "run_times": ["structure search with the learned potential PET-MAD and D3 (100 atoms): 104 s on 16 vCPUs (Intel Xeon).", "r²SCAN+rVV10 relaxation of a slab in our DFT code, 3 runs (40 to 100 atoms): 43 to 192 s each on 16 vCPUs (AMD EPYC, Intel Xeon).", "r²SCAN+rVV10 single point of a slab in our DFT code, 3 runs (40 to 100 atoms): 37 to 251 s each on 16 vCPUs (AMD EPYC, Intel Xeon)."]}